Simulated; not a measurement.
{"formula": "Ta2VSe2S4", "space_group": "Cm", "property": "band gap", "method": {"name": "HSE06, without phonons or spin–orbit coupling", "program": "dft", "known_error": "In our tests on 44 magnetic insulators of 3d metals, HSE06 missed the measured gap, mostly an edge of absorption, by 0.7 eV on average, and was usually too wide."}, "notes": ["Whether the gap is direct is judged in the zone of the magnetic cell, which is 4 times as large as the crystal's primitive cell and folds its bands.", "HSE06 can open a false gap in a magnetic chalcogenide, pnictide or intermetallic compound of V, Cr, Fe, Co or Ni that is really a metal, or make a real gap far too wide: in one of our tests three times the measured one.", "Spin–orbit coupling, which is left out, may change this gap.", "The remaining notes are on the crystal's structure and ground state.", "r²SCAN+rVV10 can choose the wrong magnetic order, or give one to a crystal that really has none."], "caution": "The crystal's structure or ground state is in some doubt; see the notes after the results.", "values": {"band_gap_eV": 1.02, "gap_type": "direct", "least_direct_gap_eV": 1.02, "band_gap_with_spin_orbit_eV": null}, "structure": {"cell": {"a": 5.779, "b": 10.02, "c": 6.564, "beta": 107.03}, "sites": [["Ta", "4b", 0, 0.1649, 0], ["V", "2a", 0.4948, 0, 0.0025], ["Se", "4b", 0.2522, 0.3353, 0.2703], ["S", "2a", 0.0881, 0, 0.7565], ["S", "2a", 0.2492, 0, 0.2441], ["S", "4b", 0.0836, 0.3358, 0.7646]], "relaxed_in": "r²SCAN+rVV10", "starting_structure": "a calculated one, made by putting other elements into a structure from the Materials Project or the Crystallography Open Database and relaxing it with the learned potential PET-OMat"}, "ground_state": {"method": "r²SCAN+rVV10", "program": "dft", "energy_above_hull_meV_per_atom": 30, "band_gap_eV": 0.52, "band_gap_with_spin_orbit_eV": 0.46, "magnetic_order": "antiferromagnetic"}, "notes_on_the_results": {"notes": ["HSE06 with spin–orbit coupling isn't set up here for magnets. The change that the coupling makes in r²SCAN+rVV10 would leave a gap of 0.96 eV, but what it does to this partly filled shell there needn't hold in HSE06.", "The remaining notes are on the crystal's structure and ground state.", "The crystal's relaxation moved far from the starting structure.", "A non-collinear magnetic order, of which none was calculated, is likely to be lower."]}, "run_times": {"this_property": ["HSE06 single point with band energies, 2 runs (36 atoms, 12 k-points, bands at 6 k-points, spin-polarised): 2.1 to 2.6 min each on 32 vCPUs (AMD EPYC).", "PBEsol+U single point, 2 runs (36 atoms, 4 k-points, spin-polarised): 16 to 17 s each on 4 vCPUs (AMD EPYC).", "PBEsol+U search for the lowest filling of the orbitals (36 atoms, 4 k-points, spin-polarised, light settings): 95 s on 4 vCPUs (AMD EPYC).", "Together these used 2.7 vCPU-hours."]}}